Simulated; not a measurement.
{"material": "Si₀.₈₁₂₅Ge₀.₁₈₇₅/Si₀.₆₈₇₅Ge₀.₃₁₂₅ on Si(001)", "family": "junctions of silicon, germanium and tin", "design": {"substrate": "Si", "face": "001", "first": "Si0.8125Ge0.1875", "second": "Si0.6875Ge0.3125"}, "junction": "Si₀.₈₁₂₅Ge₀.₁₈₇₅/Si₀.₆₈₇₅Ge₀.₃₁₂₅ on Si(001)", "substrate": "Si", "face": "001", "method": "VASP. Each layer is strained to the substrate's lattice and relaxed in r²SCAN+rVV10. Its band edges are HSE06's, plus the shift that spin–orbit coupling gives the valence edge in r²SCAN. A superlattice of the two, relaxed in r²SCAN, lines them up. An alloy's conduction edge is the centre of its lowest unfolded valley. Its valence edge comes from the centre of its cell's three top levels, split again by the standard three-band formula, with its parents' calculated splitting under this strain and the cell's own strength of spin–orbit coupling.", "check_against_measurements": {"summary": "Against 19 measured junctions on (001), the barrier for holes missed by 0.10 eV on average, which passed narrowly. Most were measured by only one laboratory each, 17 have pure silicon as one side, and only three differ in tin, by up to 10%. The four barriers for electrons all join silicon to alloys with at most 35% germanium, so those in germanium-rich or tin alloys are unchecked, as are junctions of germanium with its tin alloys, the (110) face and the gaps.", "properties": {"barrier for holes": {"bar": "met", "least_change_taken_as_resolved": "0.2 eV"}, "barrier for electrons": {"bar": "missed, with only four measured junctions against the six needed, though those were 0.05 eV off on average", "least_change_taken_as_resolved": "0.2 eV"}}}, "limits": "The atoms are at rest and the interfaces abrupt. Each layer is taken as coherent and uniform, whether or not it could be grown so. This method's gaps are mostly too small, by up to about 0.3 eV in cubic III–V compounds, 0.5 in cubic II–VI ones and 0.9 in ZnO, so it can close a narrow gap that is really open. Against the centre of the top levels in cells of 256 atoms, in r²SCAN without spin–orbit coupling, an alloy's valence edge was mostly within 0.04 eV, but up to 0.12 too low in alloys of very unlike anions, whose highest, partly localised level lay up to 0.18 above it. The small cell also mixes the valleys, so the conduction edge can lie 0.3 eV above the cell's lowest level, and is then uncertain by about 0.1.", "definition": "A barrier is the step in energy that a carrier meets in passing from the first layer into the second, as the mean of the superlattice's two interfaces. For electrons it is the second layer's conduction edge less the first's, and for holes the first layer's valence edge less the second's.", "barriers_eV": {"HSE06": {"electrons": 0.045, "holes": -0.119}, "HSE06 with spin–orbit coupling": {"electrons": 0.045, "holes": -0.13}}, "alignment_as_calculated": "of type II, with electrons in the first layer and holes in the second, whose edges lie 0.85 eV apart, though its smaller barrier is near enough to zero for the method's error to change the type", "first_layer": {"material": "Si0.8125Ge0.1875", "cell": "one special quasirandom structure of 32 atoms", "unstrained_a_by_Vegards_law_A": 5.473, "mean_strain_in_plane_percent": -0.75, "strain_along_growth_axis_percent": 0.39, "mean_tensile_stress_in_plane_GPa": -1.2, "mean_bond_lengths_A": {"Ge–Ge": 2.424, "Si–Ge": 2.381, "Si–Si": 2.349}, "band_gap_eV": {"HSE06": 1.014, "HSE06 with spin–orbit coupling": 0.98}, "HSE06_valleys_above_conduction_edge_eV": {"Δ": [0.0, 0.0, 0.09], "X": [0.09, 0.09, 0.2], "L": [0.93, 0.92, 0.92, 0.93], "Γ": [2.13]}, "splitting_of_top_two_valence_bands_from_its_parents_under_this_strain_eV": 0.043, "small_cells_own_highest_level_above_the_valence_edge_eV": -0.001, "structure_before_relaxing": {"cell_A": [[7.682, 0.0, 0.0], [0.0, 7.682, 0.0], [0.0, 0.0, 11.024]], "symbols": ["Si", "Si", "Si", "Si", "Si", "Si", "Ge", "Si", "Si", "Ge", "Si", "Si", "Si", "Si", "Si", "Si", "Si", "Ge", "Ge", "Si", "Si", "Si", "Si", "Ge", "Si", "Si", "Si", "Si", "Si", "Si", "Si", "Ge"], "positions_A": [[0.0, 0.0, 0.689], [1.92, 0.0, 2.067], [1.92, 1.92, 3.445], [0.0, 1.92, 4.823], [0.0, 0.0, 6.201], [1.92, 0.0, 7.579], [1.92, 1.92, 8.957], [0.0, 1.92, 10.335], [0.0, 3.841, 0.689], [1.92, 3.841, 2.067], [1.92, 5.762, 3.445], [0.0, 5.762, 4.823], [0.0, 3.841, 6.201], [1.92, 3.841, 7.579], [1.92, 5.762, 8.957], [0.0, 5.762, 10.335], [3.841, 0.0, 0.689], [5.762, 0.0, 2.067], [5.762, 1.92, 3.445], [3.841, 1.92, 4.823], [3.841, 0.0, 6.201], [5.762, 0.0, 7.579], [5.762, 1.92, 8.957], [3.841, 1.92, 10.335], [3.841, 3.841, 0.689], [5.762, 3.841, 2.067], [5.762, 5.762, 3.445], [3.841, 5.762, 4.823], [3.841, 3.841, 6.201], [5.762, 3.841, 7.579], [5.762, 5.762, 8.957], [3.841, 5.762, 10.335]]}, "structure_after_relaxing": {"cell_A": [[7.682, 0.0, 0.0], [0.0, 7.682, 0.0], [0.0, 0.0, 10.989]], "symbols": ["Si", "Si", "Si", "Si", "Si", "Si", "Ge", "Si", "Si", "Ge", "Si", "Si", "Si", "Si", "Si", "Si", "Si", "Ge", "Ge", "Si", "Si", "Si", "Si", "Ge", "Si", "Si", "Si", "Si", "Si", "Si", "Si", "Ge"], "positions_A": [[0.023, -0.006, 0.666], [1.912, -0.001, 2.071], [1.917, 1.897, 3.459], [0.024, 1.92, 4.837], [-0.003, -0.007, 6.176], [1.914, -0.027, 7.531], [1.896, 1.924, 8.904], [-0.024, 1.921, 10.311], [-0.022, 3.849, 0.667], [1.914, 3.841, 2.072], [1.917, 5.784, 3.458], [-0.003, 5.761, 4.811], [0.004, 3.847, 6.176], [1.914, 3.869, 7.531], [1.896, 5.758, 8.904], [0.003, 5.762, 10.286], [3.817, -0.007, 0.707], [5.768, -0.029, 2.054], [5.764, 1.945, 3.459], [3.817, 1.92, 4.838], [3.845, -0.008, 6.187], [5.769, -0.0, 7.546], [5.786, 1.917, 8.906], [3.867, 1.921, 10.315], [3.863, 3.85, 0.707], [5.769, 3.869, 2.056], [5.765, 5.739, 3.458], [3.844, 5.761, 4.812], [3.838, 3.848, 6.187], [5.769, 3.841, 7.546], [5.785, 5.765, 8.905], [3.837, 5.762, 10.286]]}}, "second_layer": {"material": "Si0.6875Ge0.3125", "cell": "one special quasirandom structure of 32 atoms", "unstrained_a_by_Vegards_law_A": 5.5, "mean_strain_in_plane_percent": -1.24, "strain_along_growth_axis_percent": 0.69, "mean_tensile_stress_in_plane_GPa": -2.0, "mean_bond_lengths_A": {"Ge–Ge": 2.417, "Si–Ge": 2.381, "Si–Si": 2.345}, "band_gap_eV": {"HSE06": 0.94, "HSE06 with spin–orbit coupling": 0.896}, "HSE06_valleys_above_conduction_edge_eV": {"Δ": [0.0, 0.0, 0.15], "X": [0.12, 0.11, 0.25], "L": [0.8, 0.81, 0.81, 0.8], "Γ": [2.15]}, "splitting_of_top_two_valence_bands_from_its_parents_under_this_strain_eV": 0.064, "small_cells_own_highest_level_above_the_valence_edge_eV": -0.001, "structure_before_relaxing": {"cell_A": [[7.682, 0.0, 0.0], [0.0, 7.682, 0.0], [0.0, 0.0, 11.129]], "symbols": ["Si", "Si", "Ge", "Si", "Ge", "Si", "Si", "Si", "Si", "Si", "Si", "Si", "Si", "Ge", "Si", "Si", "Ge", "Si", "Ge", "Si", "Si", "Si", "Si", "Si", "Si", "Ge", "Ge", "Ge", "Ge", "Ge", "Si", "Si"], "positions_A": [[0.0, 0.0, 0.696], [1.92, 0.0, 2.087], [1.92, 1.92, 3.478], [0.0, 1.92, 4.869], [0.0, 0.0, 6.26], [1.92, 0.0, 7.651], [1.92, 1.92, 9.043], [0.0, 1.92, 10.434], [0.0, 3.841, 0.696], [1.92, 3.841, 2.087], [1.92, 5.762, 3.478], [0.0, 5.762, 4.869], [0.0, 3.841, 6.26], [1.92, 3.841, 7.651], [1.92, 5.762, 9.043], [0.0, 5.762, 10.434], [3.841, 0.0, 0.696], [5.762, 0.0, 2.087], [5.762, 1.92, 3.478], [3.841, 1.92, 4.869], [3.841, 0.0, 6.26], [5.762, 0.0, 7.651], [5.762, 1.92, 9.043], [3.841, 1.92, 10.434], [3.841, 3.841, 0.696], [5.762, 3.841, 2.087], [5.762, 5.762, 3.478], [3.841, 5.762, 4.869], [3.841, 3.841, 6.26], [5.762, 3.841, 7.651], [5.762, 5.762, 9.043], [3.841, 5.762, 10.434]]}, "structure_after_relaxing": {"cell_A": [[7.682, 0.0, 0.0], [0.0, 7.682, 0.0], [0.0, 0.0, 11.075]], "symbols": ["Si", "Si", "Ge", "Si", "Ge", "Si", "Si", "Si", "Si", "Si", "Si", "Si", "Si", "Ge", "Si", "Si", "Ge", "Si", "Ge", "Si", "Si", "Si", "Si", "Si", "Si", "Ge", "Ge", "Ge", "Ge", "Ge", "Si", "Si"], "positions_A": [[0.004, 0.001, 0.683], [1.889, -0.02, 2.068], [1.917, 1.92, 3.451], [0.005, 1.936, 4.865], [0.007, -0.003, 6.252], [1.94, 0.004, 7.65], [1.914, 1.896, 9.023], [0.007, 1.907, 10.388], [0.027, 3.84, 0.651], [1.919, 3.86, 2.045], [1.892, 5.761, 3.428], [0.029, 5.745, 4.845], [0.005, 3.844, 6.205], [1.888, 3.838, 7.645], [1.917, 5.787, 9.018], [0.003, 5.776, 10.384], [3.837, -0.004, 0.689], [5.793, 0.004, 2.048], [5.765, 1.894, 3.474], [3.836, 1.886, 4.861], [3.834, 0.021, 6.273], [5.742, 0.0, 7.646], [5.768, 1.901, 9.028], [3.833, 1.936, 10.369], [3.811, 3.844, 0.655], [5.76, 3.836, 2.023], [5.791, 5.785, 3.45], [3.811, 5.799, 4.839], [3.839, 3.821, 6.224], [5.796, 3.842, 7.639], [5.765, 5.783, 9.023], [3.837, 5.745, 10.363]]}}, "superlattice_before_relaxing": {"cell_A": [[7.682, 0.0, 0.0], [0.0, 7.682, 0.0], [0.0, 0.0, 33.097]], "symbols": ["Si", "Si", "Si", "Si", "Si", "Si", "Ge", "Si", "Si", "Ge", "Si", "Si", "Si", "Si", "Si", "Si", "Si", "Ge", "Ge", "Si", "Si", "Si", "Si", "Ge", "Si", "Si", "Si", "Si", "Si", "Si", "Si", "Ge", "Si", "Si", "Si", "Si", "Si", "Ge", "Si", "Si", "Si", "Ge", "Ge", "Si", "Si", "Si", "Si", "Si", "Si", "Si", "Ge", "Si", "Ge", "Si", "Si", "Si", "Si", "Si", "Si", "Si", "Si", "Ge", "Si", "Si", "Ge", "Si", "Ge", "Si", "Si", "Si", "Si", "Si", "Si", "Ge", "Ge", "Ge", "Ge", "Ge", "Si", "Si", "Si", "Si", "Ge", "Si", "Si", "Si", "Si", "Si", "Ge", "Si", "Ge", "Si", "Si", "Ge", "Ge", "Ge"], "positions_A": [[0.023, 7.676, 0.666], [1.912, 7.681, 2.071], [1.917, 1.897, 3.459], [0.024, 1.92, 4.837], [7.679, 7.675, 6.176], [1.914, 7.655, 7.531], [1.896, 1.924, 8.904], [7.658, 1.921, 10.311], [7.66, 3.849, 0.667], [1.914, 3.841, 2.072], [1.917, 5.784, 3.458], [7.679, 5.761, 4.811], [0.004, 3.847, 6.176], [1.914, 3.869, 7.531], [1.896, 5.758, 8.904], [0.003, 5.762, 10.286], [3.817, 7.675, 0.707], [5.768, 7.653, 2.054], [5.764, 1.945, 3.459], [3.817, 1.92, 4.838], [3.845, 7.674, 6.187], [5.769, 7.682, 7.546], [5.786, 1.917, 8.906], [3.867, 1.921, 10.315], [3.863, 3.85, 0.707], [5.769, 3.869, 2.056], [5.765, 5.739, 3.458], [3.844, 5.761, 4.812], [3.838, 3.848, 6.187], [5.769, 3.841, 7.546], [5.785, 5.765, 8.905], [3.837, 5.762, 10.286], [0.023, 7.676, 11.656], [1.912, 7.681, 13.061], [1.917, 1.897, 14.448], [0.024, 1.92, 15.826], [7.66, 3.849, 11.656], [1.914, 3.841, 13.061], [1.917, 5.784, 14.447], [7.679, 5.761, 15.8], [3.817, 7.675, 11.696], [5.768, 7.653, 13.043], [5.764, 1.945, 14.448], [3.817, 1.92, 15.827], [3.863, 3.85, 11.696], [5.769, 3.869, 13.045], [5.765, 5.739, 14.447], [3.844, 5.761, 15.801], [0.004, 0.001, 17.167], [1.889, 7.662, 18.551], [1.917, 1.92, 19.935], [0.005, 1.936, 21.349], [0.007, 7.679, 22.736], [1.94, 0.004, 24.133], [1.914, 1.896, 25.507], [0.007, 1.907, 26.872], [0.027, 3.84, 17.135], [1.919, 3.86, 18.529], [1.892, 5.761, 19.912], [0.029, 5.745, 21.328], [0.005, 3.844, 22.689], [1.888, 3.838, 24.129], [1.917, 5.787, 25.502], [0.003, 5.776, 26.867], [3.837, 7.678, 17.173], [5.793, 0.004, 18.532], [5.765, 1.894, 19.958], [3.836, 1.886, 21.345], [3.834, 0.021, 22.757], [5.742, 0.0, 24.129], [5.768, 1.901, 25.512], [3.833, 1.936, 26.852], [3.811, 3.844, 17.139], [5.76, 3.836, 18.507], [5.791, 5.785, 19.934], [3.811, 5.799, 21.322], [3.839, 3.821, 22.708], [5.796, 3.842, 24.123], [5.765, 5.783, 25.507], [3.837, 5.745, 26.847], [0.004, 0.001, 28.242], [1.889, 7.662, 29.627], [1.917, 1.92, 31.01], [0.005, 1.936, 32.424], [0.027, 3.84, 28.21], [1.919, 3.86, 29.604], [1.892, 5.761, 30.988], [0.029, 5.745, 32.404], [3.837, 7.678, 28.248], [5.793, 0.004, 29.607], [5.765, 1.894, 31.033], [3.836, 1.886, 32.42], [3.811, 3.844, 28.214], [5.76, 3.836, 29.582], [5.791, 5.785, 31.009], [3.811, 5.799, 32.398]]}, "superlattice_after_relaxing": {"cell_A": [[7.682, 0.0, 0.0], [0.0, 7.682, 0.0], [0.0, 0.0, 33.097]], "symbols": ["Si", "Si", "Si", "Si", "Si", "Si", "Ge", "Si", "Si", "Ge", "Si", "Si", "Si", "Si", "Si", "Si", "Si", "Ge", "Ge", "Si", "Si", "Si", "Si", "Ge", "Si", "Si", "Si", "Si", "Si", "Si", "Si", "Ge", "Si", "Si", "Si", "Si", "Si", "Ge", "Si", "Si", "Si", "Ge", "Ge", "Si", "Si", "Si", "Si", "Si", "Si", "Si", "Ge", "Si", "Ge", "Si", "Si", "Si", "Si", "Si", "Si", "Si", "Si", "Ge", "Si", "Si", "Ge", "Si", "Ge", "Si", "Si", "Si", "Si", "Si", "Si", "Ge", "Ge", "Ge", "Ge", "Ge", "Si", "Si", "Si", "Si", "Ge", "Si", "Si", "Si", "Si", "Si", "Ge", "Si", "Ge", "Si", "Si", "Ge", "Ge", "Ge"], "positions_A": [[0.041, 7.676, 0.673], [1.917, 7.686, 2.085], [1.919, 1.898, 3.468], [0.022, 1.919, 4.835], [7.677, 7.673, 6.171], [1.914, 7.654, 7.522], [1.895, 1.924, 8.896], [7.656, 1.92, 10.301], [7.671, 3.848, 0.679], [1.923, 3.838, 2.08], [1.922, 5.784, 3.46], [7.677, 5.761, 4.803], [0.002, 3.849, 6.17], [1.914, 3.869, 7.522], [1.896, 5.758, 8.896], [0.001, 5.762, 10.275], [3.802, 7.701, 0.694], [5.766, 7.657, 2.038], [5.764, 1.946, 3.454], [3.82, 1.92, 4.839], [3.847, 7.673, 6.183], [5.769, 7.681, 7.541], [5.786, 1.917, 8.897], [3.869, 1.92, 10.308], [3.855, 3.828, 0.687], [5.762, 3.866, 2.043], [5.761, 5.739, 3.445], [3.847, 5.761, 4.81], [3.84, 3.848, 6.183], [5.77, 3.841, 7.54], [5.785, 5.764, 8.896], [3.839, 5.761, 10.278], [0.02, 7.675, 11.644], [1.909, 7.68, 13.041], [1.912, 1.895, 14.421], [0.035, 1.919, 15.818], [7.657, 3.848, 11.641], [1.909, 3.841, 13.043], [1.91, 5.785, 14.424], [7.69, 5.76, 15.802], [3.819, 7.673, 11.688], [5.77, 7.651, 13.041], [5.768, 1.95, 14.443], [3.804, 1.938, 15.797], [3.865, 3.85, 11.689], [5.773, 3.87, 13.035], [5.771, 5.733, 14.445], [3.832, 5.742, 15.771], [0.005, -0.002, 17.167], [1.886, 7.657, 18.56], [1.917, 1.916, 19.945], [0.004, 1.935, 21.357], [0.005, 7.679, 22.745], [1.939, 0.004, 24.142], [1.913, 1.896, 25.514], [0.007, 1.905, 26.878], [0.039, 3.842, 17.16], [1.921, 3.865, 18.556], [1.891, 5.764, 19.929], [0.026, 5.747, 21.338], [0.004, 3.844, 22.695], [1.887, 3.838, 24.137], [1.917, 5.788, 25.509], [0.003, 5.778, 26.873], [3.836, 7.673, 17.179], [5.795, 0.004, 18.537], [5.764, 1.893, 19.966], [3.836, 1.883, 21.354], [3.835, 0.022, 22.768], [5.742, 0.001, 24.138], [5.768, 1.9, 25.519], [3.834, 1.936, 26.857], [3.799, 3.848, 17.152], [5.757, 3.834, 18.513], [5.792, 5.786, 19.94], [3.813, 5.802, 21.333], [3.838, 3.82, 22.716], [5.796, 3.842, 24.132], [5.765, 5.784, 25.514], [3.837, 5.746, 26.853], [0.005, 0.001, 28.252], [1.891, 7.665, 29.639], [1.918, 1.933, 31.016], [0.008, 1.925, 32.437], [0.025, 3.841, 28.208], [1.916, 3.858, 29.596], [1.891, 5.749, 30.982], [0.037, 5.757, 32.409], [3.836, 7.679, 28.254], [5.79, 0.006, 29.614], [5.765, 1.896, 31.042], [3.835, 1.919, 32.431], [3.813, 3.844, 28.217], [5.763, 3.835, 29.586], [5.793, 5.785, 31.015], [3.804, 5.767, 32.399]]}, "run_times": ["r²SCAN+rVV10 relaxation of a strained layer in VASP, 2 runs (32 atoms): 845 to 880 s each on 16 vCPUs (AMD EPYC, Intel Xeon).", "r²SCAN and HSE06 levels of a strained layer in VASP, 2 runs (32 atoms): 629 to 1,173 s each on 16 vCPUs (AMD EPYC).", "r²SCAN levels of a strained layer, without and with spin–orbit coupling, in VASP, 2 runs (32 atoms): 395 to 397 s each on 16 vCPUs (Intel Xeon).", "r²SCAN relaxation of the superlattice in VASP (96 atoms): 238 s on 60 vCPUs (AMD EPYC)."]}